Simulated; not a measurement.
{"formula": "Ta4FeNi", "space_group": "P4/mcc", "property": "orbital make-up of the electronic states", "method": {"name": "r²SCAN, with Löwdin's projections of the states", "program": "our DFT code", "known_error": "In our tests on 61 crystals, our DFT code and VASP agreed within 0.05 eV on a centre and 1 point on a share nine times in ten, but another choice of orbitals often changes a share by 10 to 60% of itself, and typically moves a centre by 0.1 eV, or by 0.3 for an early metal's d and 0.7 for a metal's p."}, "notes": ["Our DFT code projects the states on free atoms' orbitals, made orthogonal by Löwdin's method, and our own script averages over energy, so counts and shares are approximate.", "A shell's centre is the mean energy of the middle 80% of its filled states, over all its element's atoms, and its marks are the means around their 10% and 90% points. Its count includes its share of the bonds, so a formally empty shell has one too.", "Energies are from the Fermi level, and states are counted down to −12 eV, or −17 for Ta 5d. A shell may have gaps between its marks, so its centre is a mean and needn't be a level. Weight in a distant band can pull a mark far out, and the centre too.", "Densities of states are of both spins, and are converged to about 5%, except beside narrow peaks and in dips. Those at the Fermi level are averaged over about 0.1 eV, so beside a steep edge they take in its tail.", "The rest of the states lies in shells that aren't named, such as most elements' outer s, or in no orbital, as between the atoms. Most metals' empty p shells aren't projected on, so their neighbours' counts and shares take in part of that weight.", "These states are calculated without spin–orbit coupling, which would split Ta 5d.", "The remaining notes are on the crystal's structure and ground state.", "r²SCAN puts the magnetic metals Cr, Fe and Co too low in energy beside many of their compounds, so one that has been made can seem unstable, most of all where that element is among its competing phases.", "r²SCAN can give a metal moments that are too large, or that the real one lacks, and can choose the wrong order."], "values": {"filled_shells": {"Ta 5d": {"electrons_per_atom": 4.0, "centre_eV": -2.2, "lower_mark_eV": -4.6, "upper_mark_eV": -0.5}, "Fe 3d": {"electrons_per_atom": 6.8, "centre_eV": -2.42, "lower_mark_eV": -4.1, "upper_mark_eV": -0.8}, "Ni 3d": {"electrons_per_atom": 8.7, "centre_eV": -2.81, "lower_mark_eV": -4.2, "upper_mark_eV": -1.3}}, "states_at_the_fermi_level_per_eV_per_atom": 0.84, "mean_states_per_eV_per_atom_in_ranges_from_the_fermi_level": {"−1.5 to 0 eV": 1.11, "−0.3 to 0 eV": 0.74, "0 to 0.3 eV": 0.74, "0 to 1.5 eV": 0.85}, "shares_at_the_fermi_level_percent": {"Ta 5d": 63, "Fe 3d": 13, "Ni 3d": 6, "the rest": 19}, "states_at_the_fermi_level_per_eV_per_atom_of_its_element": {"Ta 5d": 0.79, "Fe 3d": 0.66, "Ni 3d": 0.28}}, "structure": {"cell": {"a": 6.179, "c": 4.892}, "sites": [["Ta", "8m", 0.1594, 0.3393, 0], ["Fe", "2a", 0, 0, 0.25], ["Ni", "2c", 0.5, 0.5, 0.25]], "relaxed_in": "r²SCAN", "starting_structure": "a calculated one from the Alexandria database"}, "ground_state": {"method": "r²SCAN", "program": "our DFT code", "energy_above_hull_meV_per_atom": 23, "magnetic_order": "ferromagnetic"}, "notes_on_the_results": {"notes": ["Within 1.5 eV of the Fermi level the density of states, per eV and atom and averaged over about 0.1 eV, is highest (1.41) at −0.95 eV. Within 1.5 eV of the Fermi level it is lowest (0.68) at −0.15 eV."]}, "run_times": {"this_property": ["Our DFT code, r²SCAN single point with density of states (12 atoms, 252 k-points, 1,694-point k-mesh for the density of states, spin-polarised): 50 s on 16 vCPUs (AMD EPYC)."]}}